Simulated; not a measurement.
{"formula": "BaCaLa", "space_group": "P4/nmm", "property": "magnetic ground state among collinear orders", "method": {"name": "r²SCAN", "program": "dft", "known_error": "On metals with no moment on V to Ni or in an f shell in our tests, it told rightly whether a magnet has a net moment or is an antiferromagnet in 4 of 7, gave moments to 7 of 18 that have no magnetic order, and made weak magnets' moments several times too large. Its competing phases and elements may have used any of our builds. Put on one zero, their energies agreed within 0.13 meV per atom in nine of ten, but about one magnetic run in fifty ended in another state."}, "notes": ["The moments are spins alone, and a site's is that within a sphere whose radius is about 0.4 of its atom's shortest bond."], "caution": "Some of these results are doubtful; see the notes after them.", "structure": {"origin_choice": 2, "cell": {"a": 4.05, "c": 17.767}, "sites": [["Ba", "2c", 0.25, 0.25, 0.1038], ["Ca", "2c", 0.25, 0.25, 0.7179], ["La", "2c", 0.25, 0.25, 0.4338]], "relaxed_in": "r²SCAN", "starting_structure": "a calculated one from the Alexandria database"}, "values": {"magnetic_order": "antiferromagnetic", "kind_of_order_is_decided_in_this_method": true, "net_moment_μB_per_formula_unit": 0.0, "site_moments_μB": {"Ba": [0.05, -0.05]}}, "ground_state": {"method": "r²SCAN", "program": "dft", "energy_above_hull_meV_per_atom": 34}, "notes_on_the_results": {"notes": ["By their coarse meshes of k-points, the list's energies can be several meV off.", "The crystal's relaxation began in space group Pmmn with 6 atoms in the primitive cell, and ended within 0.03 Å of the higher symmetry of space group P4/nmm.", "Spins are parallel out to 12.83 Å, and opposed in all of the Ba–Ba pairs at 14.37 Å and in none at 14.59 Å. The spins form (001) layers 3.7 to 14.1 Å apart, two up and two down. DFT often gives a metal weak moments that the real one lacks, so this one's may not be real.", "This is the lowest state found from 15 collinear starts. The list's distances and energies, per Ba, are from rougher runs with fewer k-points, on one structure close to the final one. With the two compared states relaxed and with the full k-points, this state lies 36 meV per Ba below parallel spins."]}}